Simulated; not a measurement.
{"formula": "CaAgAu2Zn4", "space_group": "R-3m", "property": "plasma frequency and Fermi velocity", "method": {"name": "r²SCAN", "program": "The DFT code and BoltzTraP2 26.3.1", "known_error": "In our tests on 28 metals, its plasma frequencies missed the measured ones by 13% in the median and were mostly too high, most of all in the magnets Fe and FeSn, at 1.7 and 2.6 times the measured."}, "notes": ["BoltzTraP2 interpolated the bands from 144 irreducible k-points. The sums over the Fermi surface are at 300 K, without spin–orbit coupling. The plasma frequency is Drude's, unscreened. All electrons are taken to have one mean free path λ, which isn't calculated. Correlations that make electrons heavier are left out."], "structure": {"cell": {"a": 4.352, "c": 26.761}, "sites": [["Ca", "3a", 0, 0, 0], ["Ag", "3b", 0, 0, 0.5], ["Au", "6c", 0, 0, 0.2488], ["Zn", "6c", 0, 0, 0.1272], ["Zn", "6c", 0, 0, 0.4028]], "relaxed_in": "r²SCAN", "starting_structure": "a calculated one from the Alexandria database"}, "values": {"plasma_frequency_eV": 6.16, "rms_fermi_velocity_1e5_m_per_s": 9.36, "resistivity_times_mean_free_path_1e-16_ohm_m2": 12.8, "lowest_plasma_frequency_eV": 4.14, "highest_plasma_frequency_eV": 6.95, "resistivity_times_mean_free_path_along_best_axis_1e-16_ohm_m2": 10.5, "resistivity_times_mean_free_path_along_worst_axis_1e-16_ohm_m2": 23.4}, "ground_state": {"method": "r²SCAN", "program": "dft", "energy_above_hull_meV_per_atom": 115, "magnetic_order": "none"}, "notes_on_the_results": {"notes": ["The plasma frequency is 6.95 eV in the ab plane and 4.14 along c, with a root mean square of 6.16. On their own k-mesh, these sums have 0.30 states per eV and atom at the Fermi level.", "The resistivity times λ is 10.5 × 10⁻¹⁶ Ω m² in the ab plane and 23.4 along c, with a harmonic mean of 12.8."]}, "run_times": {"this_property": ["r²SCAN single point with band energies, 2 runs (8 atoms, 392 k-points): 16 s (bands at 66 k-points) and 22 s (bands at 144 k-points) on 4 vCPUs (Intel Xeon).", "r²SCAN single point with band energies (8 atoms, 392 k-points, bands at 320 k-points): 16 s on 16 vCPUs (Intel Xeon).", "BoltzTraP2, band interpolation and Boltzmann transport, 2 runs (8 atoms, 6 bands): 8 s (66 irreducible k-points) and 10 s (144 irreducible k-points) on 4 vCPUs (AMD EPYC).", "Together these used 8.0 vCPU-minutes."]}}